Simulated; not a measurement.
{"formula": "Ta2V4Si3C3", "space_group": "C2/c", "property": "plasma frequency and Fermi velocity", "method": {"name": "r²SCAN", "program": "The DFT code and BoltzTraP2 26.3.1", "known_error": "In our tests on 28 metals, its plasma frequencies missed the measured ones by 13% in the median and were mostly too high, most of all in the magnets Fe and FeSn, at 1.7 and 2.6 times the measured."}, "notes": ["BoltzTraP2 interpolated the bands from 4221 irreducible k-points. The sums over the Fermi surface are at 300 K, without spin–orbit coupling. The plasma frequency is Drude's, unscreened. All electrons are taken to have one mean free path λ, which isn't calculated. Correlations that make electrons heavier are left out."], "structure": {"cell": {"a": 9.016, "b": 5.211, "c": 12.553, "beta": 103.89}, "sites": [["Ta", "8f", 0.0474, 0.0827, 0.8939], ["V", "8f", 0.1125, 0.415, 0.0878], ["V", "8f", 0.2216, 0.4175, 0.4123], ["Si", "4e", 0, 0.5284, 0.25], ["Si", "8f", 0.1938, 0.1102, 0.2496], ["C", "4c", 0.25, 0.25, 0], ["C", "8f", 0.0838, 0.2515, 0.5]], "relaxed_in": "r²SCAN", "starting_structure": "a calculated one from the Open Quantum Materials Database"}, "values": {"plasma_frequency_eV": 3.22, "rms_fermi_velocity_1e5_m_per_s": 2.98, "resistivity_times_mean_free_path_1e-16_ohm_m2": 15.2, "lowest_plasma_frequency_eV": 2.41, "highest_plasma_frequency_eV": 3.59, "resistivity_times_mean_free_path_along_best_axis_1e-16_ohm_m2": 12.7, "resistivity_times_mean_free_path_along_worst_axis_1e-16_ohm_m2": 23.8}, "ground_state": {"method": "r²SCAN", "program": "dft", "energy_above_hull_meV_per_atom": 63, "magnetic_order": "none"}, "notes_on_the_results": {"notes": ["The plasma frequency is 3.59 eV at 4° from a, 3.53 along b and 2.41 at 4° from the normal to the ab plane, with a root mean square of 3.22. On their own k-mesh, these sums have 0.53 states per eV and atom at the Fermi level.", "The resistivity times λ is 12.7 × 10⁻¹⁶ Ω m² along b, 13.1 at 5° from a and 23.8 at 5° from the normal to the ab plane, with a harmonic mean of 15.2."]}, "run_times": {"this_property": ["r²SCAN single point with band energies, 14 runs (24 atoms, 160 k-points): from 14 s (bands at 86 k-points) to 4.9 min (bands at 765 k-points) on 16 vCPUs, summing to 17 min.", "BoltzTraP2, band interpolation and Boltzmann transport, 4 runs (24 atoms, 13 bands): from 5 s (86 irreducible k-points) to 19 s (1,530 irreducible k-points) on 4 vCPUs (AMD EPYC), summing to 39 s.", "BoltzTraP2, band interpolation and Boltzmann transport (24 atoms, 13 bands, 4,221 irreducible k-points): 43 s on 32 vCPUs (Intel Xeon).", "Together these used 5.0 vCPU-hours."]}}